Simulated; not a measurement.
{"formula": "RbZnPuF6", "space_group": "Imma", "property": "band gap", "method": {"name": "HSE06, without phonons or spin–orbit coupling", "program": "dft", "known_error": "We have no test on such magnets, and in our tests on four magnetic dioxides of actinides HSE06 missed the measured gap by 0.3 eV on average."}, "notes": ["HSE06's band edges were sought on its k-mesh, at points where the ground state's bands lie at or near their edges, and where its own levels pointed to a narrower gap. So a place that symmetry doesn't fix is usually taken from those bands, and is only rough.", "Spin–orbit coupling, which is left out, splits a partly filled f shell, and may change this gap markedly.", "Coordinates of k are in the reciprocal axes of the conventional cell.", "The remaining notes are on the crystal's structure and ground state.", "A partly filled 5f shell has several states in r²SCAN, and a calculation can end in one that is up to 0.1 eV per atom above the lowest, with another gap and another ranking of the magnetic orders.", "r²SCAN puts the filled 5f levels of plutonium too high and the empty ones too low, so the real gap may be much wider than r²SCAN's, as it was by 1.5 to 2 eV in our tests of three dioxides.", "r²SCAN can choose the wrong magnetic order, or give one to a crystal that really has none."], "caution": "The crystal's structure or ground state is in some doubt; see the notes after the results.", "structure": {"cell": {"a": 7.351, "b": 7.795, "c": 10.231}, "sites": [["Rb", "4e", 0, 0.25, 0.5822], ["Zn", "4c", 0.25, 0.25, 0.25], ["Pu", "4a", 0, 0, 0], ["F", "4e", 0, 0.25, 0.1603], ["F", "4e", 0, 0.25, 0.8787], ["F", "16j", 0.2257, 0.0637, 0.3843]], "relaxed_in": "r²SCAN", "starting_structure": "a calculated one from the Alexandria database"}, "values": {"band_gap_eV": 3.93, "gap_type": "direct", "valence_top_at": "near k = (0, 0.31, 0)", "conduction_bottom_at": "near k = (0, 0.31, 0)", "least_direct_gap_eV": 3.93, "band_gap_with_spin_orbit_eV": null}, "ground_state": {"method": "r²SCAN", "program": "dft", "energy_above_hull_meV_per_atom": 83, "band_gap_eV": 1.3, "band_gap_with_spin_orbit_eV": 1.13, "magnetic_order": "ferromagnetic", "kind_of_order_is_decided_in_this_method": false}, "notes_on_the_results": {"notes": ["Both edges belong to the majority spin.", "The valence bands are as high at Γ, to within 0.01 eV.", "The conduction bands are as low at the zone-boundary point k = (0, 0.5, 0.5), to within 0.01 eV.", "HSE06 with spin–orbit coupling isn't set up here for magnets. The change that the coupling makes in r²SCAN would leave a gap of 3.77 eV, but what it does to this partly filled shell there needn't hold in HSE06.", "The remaining notes are on the crystal's structure and ground state.", "The ground state's moments on plutonium are the spins alone, without the orbital moments that spin–orbit coupling brings. The real moments on plutonium, and their order, may be quite different, or they may vanish.", "The magnetic order is undecided, since the lowest states are too close to rank with confidence."]}, "run_times": {"this_property": ["HSE06 single point with band energies, 2 runs (18 atoms, 3×3×3 k-mesh, bands at 6 k-points, spin-polarised): 2.2 to 2.3 min each on 16 vCPUs (AMD EPYC).", "PBEsol+U single point, 2 runs (18 atoms, 2×2×2 k-mesh, spin-polarised): 23 to 32 s each on 4 vCPUs (Intel Xeon).", "PBEsol+U search for the lowest filling of the orbitals (18 atoms, 2×2×2 k-mesh, spin-polarised, light settings): 1.9 min on 4 vCPUs (Intel Xeon).", "Together these used 84 vCPU-minutes."]}}